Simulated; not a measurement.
{"material": "amorphous Ge₂₉S₆₄Te₇", "nominal_atomic_percent": {"Ge": 29.0, "S": 64.0, "Te": 7.0}, "how_its_cells_were_made": "A learned potential (a NEP) cooled 6 melts of about 100 atoms (starting temperature 1200 K) at 0.7 K/ps, under 0.3 GPa, and another, PET-MAD, annealed them. VASP, in r²SCAN+rVV10 without spin, then relaxed each glass's atoms and volume at 0 K. The melts were cooled under a load, which was chosen to bring six trial glasses near their measured densities. So fast a quench leaves more disorder than a real glass has, and the composition may really crystallise or unmix.", "cell": "Number 2 of 6. One cell's values scatter about the glass's.", "atoms_in_the_cell": {"Ge": 29, "S": 64, "Te": 7}, "structure": {"method": "A learned potential's quench, last relaxed in r²SCAN+rVV10 by our DFT code.", "cubic_cell_side_angstrom": 14.142, "positions_angstrom": {"Ge": [[2.77, 5.23, 0.83], [4.14, 3.26, 9.85], [2.21, 10.95, 4.86], [4.46, 3.75, 6.46], [8.08, 12.91, 2.64], [0.12, 13.5, 5.69], [8.49, 8.93, 7.29], [6.08, 1.71, 4.14], [7.87, 9.46, 2.75], [9.19, 9.5, 13.48], [4.18, 2.78, 13.26], [10.95, 3.98, 9.51], [12.99, 1.64, 3.44], [5.43, 9.94, 5.44], [4.88, 0.16, 11.34], [11.99, 10.89, 12.13], [9.5, 9.54, 9.98], [13.16, 5.37, 11.7], [4.83, 12.81, 3.65], [11.64, 0.2, 6.3], [4.71, 5.91, 12.11], [4.99, 4.88, 3.53], [4.13, 10.98, 11.49], [0.05, 7.23, 0.75], [12.06, 3.26, 0.16], [10.13, 1.18, 9.43], [1.15, 11.69, 13.35], [13.18, 6.17, 8.1], [0.25, 9.85, 2.09]], "S": [[0.07, 10.42, 11.94], [5.69, 12.15, 5.58], [12.91, 1.48, 1.2], [7.95, 0.49, 4.13], [4.36, 6.32, 1.95], [1.76, 8.7, 0.96], [6.3, 3.33, 2.6], [0.75, 5.36, 1.7], [8.89, 11.14, 3.81], [2.95, 3.07, 7.98], [6.33, 5.86, 5.07], [5.84, 4.27, 13.14], [11.01, 5.47, 11.17], [13.6, 1.0, 7.07], [1.09, 13.89, 12.68], [12.38, 12.29, 5.81], [11.66, 5.18, 1.26], [12.12, 2.07, 9.84], [12.73, 8.36, 2.0], [0.24, 10.13, 4.29], [5.72, 1.63, 9.89], [13.74, 3.56, 12.83], [8.67, 7.66, 9.16], [4.11, 0.75, 3.87], [9.37, 10.82, 8.19], [9.53, 7.28, 13.51], [8.37, 10.47, 11.65], [0.55, 0.21, 3.67], [9.59, 13.85, 11.03], [6.24, 2.42, 6.26], [3.32, 9.29, 5.79], [13.39, 7.29, 12.83], [3.36, 11.24, 13.56], [12.34, 8.27, 7.97], [9.34, 8.21, 5.48], [1.94, 12.52, 6.44], [2.71, 2.81, 11.5], [0.08, 11.91, 1.14], [5.17, 5.85, 6.76], [5.78, 7.91, 12.28], [11.03, 1.16, 4.37], [4.82, 5.38, 9.93], [9.77, 0.2, 7.45], [3.04, 11.7, 2.96], [11.54, 9.17, 10.78], [3.26, 3.95, 4.58], [8.92, 3.06, 9.48], [6.04, 12.64, 1.81], [6.24, 9.08, 7.29], [4.88, 8.96, 10.74], [10.19, 2.69, 13.22], [7.48, 10.07, 0.61], [5.04, 0.75, 13.45], [2.92, 3.0, 0.89], [5.76, 9.14, 3.39], [5.89, 12.36, 11.15], [2.63, 6.07, 12.89], [2.59, 11.6, 9.95], [11.4, 4.85, 7.56], [8.83, 7.39, 2.62], [13.56, 3.67, 4.2], [0.28, 5.42, 9.87], [8.14, 6.77, 0.79], [11.08, 10.51, 0.0]], "Te": [[11.49, 4.71, 3.63], [11.92, 13.44, 11.6], [12.15, 7.61, 5.63], [0.61, 6.4, 6.09], [9.79, 13.48, 0.84], [2.27, 13.89, 10.57], [9.03, 2.01, 1.06]]}}, "density": {"method": "The volume that VASP's r²SCAN+rVV10 gave after the learned potential's quench.", "known_error": "It was about 4% under the measured density in 32 chalcogenide glasses and films.", "g_per_cm3": 2.97}, "thermal_conductivity": {"method": "Calculated by the harmonic theory of Allen and Feldman, in r²SCAN+rVV10 without spin, by our plane-wave PAW DFT code. That relaxed the cell's atoms again at its volume, to 0.003 eV/Å, and found its force constants by perturbation theory, at 300 eV and Γ. They were interpolated to 4×4×4 wavevectors. The long-ranged forces of the Born charges are left out in this cell, where the filled and empty levels at that k-point, which may be a defect's, lie within 0.5 eV, and the levels there are smeared by 0.05 eV. A mode's diffusivity sums its couplings to the others by the heat flux, and we gave that sum's delta function a Gaussian's standard deviation of 0.58 meV, which is four spacings of the lower half of the modes. The modes have Bose–Einstein statistics, and the structure is frozen at every temperature. Anharmonicity, the long free paths of sound waves, any electrons' heat and a film's interfaces are left out.", "known_error": "It usually reads low, and it failed its check on changes. For about 35 chalcogenide glasses and films at room temperature, it gave a median of about 0.75 of the measured value, and 0.6 to 1.15 for eight in ten. Most bulk selenides read about 0.7, as did Ge₂Sb₂Te₅, the best-measured film, while one laboratory's films and two Te-rich glasses mostly read high. It followed the changes among bulk Ge–Ga–Se glasses, but among like tellurides it did worse than assuming none. Other temperatures are unchecked, and many such glasses soften or crystallise below 600 K.", "at_300_k_w_per_m_k": 0.186, "along_x_y_and_z_at_300_k_w_per_m_k": [0.133, 0.207, 0.217], "by_temperature_w_per_m_k": {"100 K": 0.151, "150 K": 0.168, "200 K": 0.177, "250 K": 0.183, "300 K": 0.186, "400 K": 0.189, "500 K": 0.191, "600 K": 0.192}}, "run_times": ["r²SCAN+rVV10 relaxation, perturbation theory and Allen–Feldman sums in our DFT code (100 atoms): 557 s on 16 vCPUs (AMD EPYC)."]}